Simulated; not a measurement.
{"formula": "FeNi4Pt", "space_group": "C2/m", "property": "plasma frequency and Fermi velocity", "method": {"name": "r²SCAN", "program": "The DFT code and BoltzTraP2 26.3.1", "known_error": "In our tests on 28 metals, its plasma frequencies missed the measured ones by 13% in the median and were mostly too high, most of all in the magnets Fe and FeSn, at 1.7 and 2.6 times the measured."}, "notes": ["BoltzTraP2 interpolated the bands from 853 irreducible k-points. The sums over the Fermi surface are at 300 K, without spin–orbit coupling. The plasma frequency is Drude's, unscreened. All electrons are taken to have one mean free path λ, which isn't calculated. Correlations that make electrons heavier are left out.", "These are the figures of the magnetic order that is given, and can change much with that order.", "The remaining notes are on the crystal's structure and ground state.", "r²SCAN puts the magnetic metals Cr, Fe and Co too low in energy beside many of their compounds, so one that has been made can seem unstable, most of all where that element is among its competing phases.", "r²SCAN can give a metal moments that are too large, or that the real one lacks, and can choose the wrong order."], "values": {"plasma_frequency_eV": 5.63, "rms_fermi_velocity_1e5_m_per_s": 4.96, "resistivity_times_mean_free_path_1e-16_ohm_m2": 9.73, "lowest_plasma_frequency_eV": 5.49, "highest_plasma_frequency_eV": 5.87, "resistivity_times_mean_free_path_along_best_axis_1e-16_ohm_m2": 8.97, "resistivity_times_mean_free_path_along_worst_axis_1e-16_ohm_m2": 10.7, "spin_polarisation_of_current_percent": 62}, "structure": {"cell": {"a": 8.003, "b": 3.597, "c": 5.117, "beta": 108.5}, "sites": [["Fe", "2a", 0, 0, 0], ["Ni", "4i", 0.3289, 0, 0.1591], ["Ni", "4i", 0.3355, 0, 0.6774], ["Pt", "2c", 0, 0, 0.5]], "relaxed_in": "r²SCAN", "starting_structure": "a calculated one from the Alexandria database"}, "ground_state": {"method": "r²SCAN", "program": "dft", "energy_above_hull_meV_per_atom": 19, "magnetic_order": "ferromagnetic"}, "notes_on_the_results": {"notes": ["The plasma frequency is 5.87 eV at 3° from c, 5.51 along b and 5.49 at 3° from the normal to the bc plane, with a root mean square of 5.63.", "The resistivity times λ is 8.97 × 10⁻¹⁶ Ω m² along c, 9.70 along b and 10.7 normal to the bc plane, with a harmonic mean of 9.73.", "The mean plasma frequency is 5.06 eV for the majority spin and 2.47 eV for the minority spin, which add in squares. In these sums the two spins have 0.14 and 0.43 states per eV and atom, with root-mean-square velocities of 8.94 and 2.51 × 10⁵ m/s. With one relaxation time, the current's spin polarisation is 62%, in favour of the majority spin.", "The remaining notes are on the crystal's structure and ground state.", "The crystal's relaxation began in space group Immm with 6 atoms in the primitive cell, and didn't keep that symmetry."]}, "run_times": {"this_property": ["r²SCAN single point with band energies, 4 runs (6 atoms, 1,280 k-points, spin-polarised): from 23 s (bands at 427 k-points) to 42 s (bands at 320 k-points) on 16 vCPUs (Intel Xeon), summing to 2.3 min.", "BoltzTraP2, band interpolation and Boltzmann transport, 2 runs (6 atoms, 12 bands): 21 s (262 irreducible k-points) and 21 s (853 irreducible k-points) on 4 vCPUs (AMD EPYC).", "Together these used 40 vCPU-minutes."]}}